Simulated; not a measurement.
{"series": "dissociative adsorption, as the crystal changes (reaction: InCl₃(g) → InCl₂* + Cl*; face: (110); cover of the other sites: H; site: two bonded surface atoms)", "what_changes": "the crystal", "about": "These values are gathered from the members' own records, and the series may have further members that aren't given here. A pair of members is compared in the methods that have both. The methods disagree on it if two put it in opposite orders, each by more than any stated margin, and it's otherwise too close to tell if one is within that margin. Signs are counted likewise. A percentage is null where the mean size is within the margin. Agreement between methods doesn't show that they're right.", "quantities": [{"quantity": "the reaction energy, in eV", "methods_and_checks": [{"for": ["Ge, at two bonded surface atoms (bare Ge and bare Ge)"], "about": "Plane-wave PAW DFT on slabs in the DFT code, with no zero-point terms. A learned potential proposed the structures, r²SCAN+rVV10 converged them, and any other method is a single point on those. This sort of step missed our check against measurements. Against 3 measured activation energies of hydrides' and HCl's sticking on Si(001) and Ge(001), with zero-point terms added and the lowest of our mechanisms for each, r²SCAN+rVV10 was off by 0.33 eV on average (98% of their mean size), and too low in each. On the same structures the error was 0.26 eV (77%) in HSE06-D3(BJ), 0.21 eV (62%) in rev-vdW-DF2, 0.19 eV (57%) in RPBE. An apparent activation energy of sticking is only a rough measure of the saddle's energy from the gas. RPBE has no dispersion term, so can put a state that dispersion binds, as it does a large adsorbed molecule, far too high. The methods' agreement is therefore also counted without it."}, {"for": ["Si, at two bonded surface atoms (bare Si and bare Si)"], "about": "Plane-wave PAW DFT on slabs in the DFT code, with no zero-point terms. A learned potential proposed the structures, r²SCAN+rVV10 converged them, and any other method is a single point on those. This sort of step missed our check against measurements. Against 3 measured activation energies of hydrides' and HCl's sticking on Si(001) and Ge(001), with zero-point terms added and the lowest of our mechanisms for each, r²SCAN+rVV10 was off by 0.33 eV on average (98% of their mean size), and too low in each. On the same structures the error was 0.26 eV (77%) in HSE06-D3(BJ), 0.21 eV (62%) in rev-vdW-DF2, 0.19 eV (57%) in RPBE. An apparent activation energy of sticking is only a rough measure of the saddle's energy from the gas. RPBE has no dispersion term, so can put a state that dispersion binds, as it does a large adsorbed molecule, far too high. The methods' agreement is therefore also counted without it. A value “on a cluster” is a hybrid's on the slab, corrected to the named method on a cluster that is cut from it, and so isn't independent of that hybrid's."}], "members": [{"member": "Ge, at two bonded surface atoms (bare Ge and bare Ge)", "note": "Its own record lists a doubt. A deeper minimum, in which a bond had already parted, isn't counted.", "r²SCAN+rVV10": -2.33, "HSE06-D3(BJ)": -2.57, "rev-vdW-DF2": -1.97, "RPBE": -1.16}, {"member": "Si, at two bonded surface atoms (bare Si and bare Si)", "r²SCAN+rVV10": -3.09, "CCSD(T) on a cluster": -3.17, "HSE06-D3(BJ)": -3.27, "rev-vdW-DF2": -2.88, "RPBE": -2.02, "ωB97M-V on a cluster": -3.21}], "agreement": {"margin": 0.03, "all methods but RPBE and CCSD(T) on a cluster and ωB97M-V on a cluster": {"on_each_member's_sign": {"agree": 2, "disagree": 0}, "on_each_pair's_order": {"agree": 1, "disagree": 0}}, "all methods": {"on_each_member's_sign": {"agree": 2, "disagree": 0}, "on_each_pair's_order": {"agree": 1, "disagree": 0}}, "HSE06-D3(BJ) against r²SCAN+rVV10": {"on_each_member's_sign": {"agree": 2, "disagree": 0}, "on_each_pair's_order": {"agree": 1, "disagree": 0}, "mean_difference": -0.21, "mean_absolute_difference_as_percent_of_the_mean_size": 7.7, "mean_absolute_difference_in_changes_between_members_as_percent_of_their_mean_size": 7.9}, "rev-vdW-DF2 against r²SCAN+rVV10": {"on_each_member's_sign": {"agree": 2, "disagree": 0}, "on_each_pair's_order": {"agree": 1, "disagree": 0}, "mean_difference": 0.285, "mean_absolute_difference_as_percent_of_the_mean_size": 10.5, "mean_absolute_difference_in_changes_between_members_as_percent_of_their_mean_size": 19.7}, "RPBE against r²SCAN+rVV10": {"on_each_member's_sign": {"agree": 2, "disagree": 0}, "on_each_pair's_order": {"agree": 1, "disagree": 0}, "mean_difference": 1.12, "mean_absolute_difference_as_percent_of_the_mean_size": 41.3, "mean_absolute_difference_in_changes_between_members_as_percent_of_their_mean_size": 13.2}}}]}